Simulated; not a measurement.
{"formula": "Rb4(O2)3", "space_group": "Fdd2", "property": "electric field gradients and quadrupole couplings", "method": {"name": "r²SCAN", "program": "dft", "known_error": "In our tests on 74 crystals, none a known magnet or with a U, 83 quadrupole couplings lay typically 10% from the measured ones, but small ones can be far off, and in four salts with nearly degenerate d orbitals Fe's Mössbauer splittings were mostly 1.6 to 3 times too large."}, "notes": ["The gradients are for atoms at rest. Vzz is the tensor's principal value of largest size. A coupling is the size of eQVzz/h, for the isotope's tabulated quadrupole moment Q (Stone, IAEA, INDC(NDS)-0833, 2021). A site's number counts its element's sites in the structure's order.", "The gradients are those of the magnetic state, whose order, uneven filling of the orbitals or slight distortion can give a site a gradient or an asymmetry that the structure's symmetry forbids. Where it makes a site's atoms differ, the largest is given. An NQR line leaves out the hyperfine field of that order, which would split it.", "The remaining notes are on the crystal's structure and ground state.", "r²SCAN can give a metal moments that are too large, or that the real one lacks, and can choose the wrong order."], "caution": "Some of these results are doubtful; see the notes after them.", "values": {"sites": {"Rb1": {"Vzz_1e21_V_per_m2": -2.15, "asymmetry": 0.23, "Vzz_axis": "at 18° to its shortest bond (to O)", "isotope": "87Rb", "quadrupole_coupling_size_MHz": 6.95, "highest_NQR_line_MHz": 3.51}, "Rb2": {"Vzz_1e21_V_per_m2": 4.82, "asymmetry": 0.86, "Vzz_axis": "at 42° to its shortest bond (to O)", "isotope": "87Rb", "quadrupole_coupling_size_MHz": 15.6, "highest_NQR_line_MHz": 8.69}, "O1": {"Vzz_1e21_V_per_m2": 25.5, "asymmetry": 0.64, "isotope": "17O", "quadrupole_coupling_size_MHz": 15.8, "highest_NQR_line_MHz": 4.42}, "O2": {"Vzz_1e21_V_per_m2": 25.9, "asymmetry": 0.61, "isotope": "17O", "quadrupole_coupling_size_MHz": 16.0, "highest_NQR_line_MHz": 4.53}, "O3": {"Vzz_1e21_V_per_m2": 24.9, "asymmetry": 0.78, "isotope": "17O", "quadrupole_coupling_size_MHz": 15.4, "highest_NQR_line_MHz": 4.23}, "O4": {"Vzz_1e21_V_per_m2": 25.1, "asymmetry": 0.68, "isotope": "17O", "quadrupole_coupling_size_MHz": 15.5, "highest_NQR_line_MHz": 4.33}}}, "structure": {"cell": {"a": 11.68, "b": 14.328, "c": 9.551}, "sites": [["Rb", "16b", 0.046, 0.1298, 0], ["Rb", "16b", 0.104, 0.3998, 0.8867], ["O", "8a", 0, 0, 0.6168], ["O", "8a", 0, 0, 0.7626], ["O", "16b", 0.0285, 0.2434, 0.2609], ["O", "16b", 0.0927, 0.2167, 0.3749]], "relaxed_in": "r²SCAN", "starting_structure": "a calculated one from the Materials Project"}, "ground_state": {"method": "r²SCAN", "program": "dft", "energy_above_hull_meV_per_atom": 0, "magnetic_order": "ferromagnetic", "kind_of_order_is_decided_in_this_method": false}, "notes_on_the_results": {"notes": ["At O1, O2, O3 and O4, a coarser mesh of k-points may change the gradient by up to a quarter, or by 0.04 × 10²¹ V/m² where it is small.", "Where the asymmetry is near 1, Vzz's sign and axis say little.", "The remaining notes are on the crystal's structure and ground state.", "The crystal's relaxation began in space group I-42d with 20 atoms in the primitive cell, and didn't keep that symmetry.", "The magnetic order is undecided, since an order that lay near or below parallel spins in rougher runs has no final run on this structure.", "The crystal's O₂ or O₃ groups have unpaired electrons, which r²SCAN spreads into a band. The superoxides of K, Rb and Cs are really insulators (Kováčik et al., 2012, arXiv:1206.1423), and this crystal may well be one too."]}, "run_times": {"this_property": ["r²SCAN single point with electric field gradients, 2 runs (40 atoms, spin-polarised): 4.4 min (75 k-points) and 5.8 min (147 k-points) on 16 vCPUs (AMD EPYC)."]}}